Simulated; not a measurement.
{"formula": "KEuPdO3", "space_group": "C2/m", "property": "dielectric response", "method": {"name": "PBEsol+U (U = 8.8 eV on Eu) perturbation theory, at 0 K, in its magnetic order", "program": "dft", "known_error": "In our tests of PBEsol on magnetic insulators, nearly all with a U, the electronic permittivity was typically 17% above the measured one (17 crystals, whose mean errors ran from 5 to 40%), and the static one typically 15% off, mostly too high, and at worst by about 43% (19, many measured at room temperature)."}, "notes": ["The indices and the reflectance, at normal incidence, hold well below the gap and above the vibrations, and the polarisability is by Clausius and Mossotti's relation. A single permittivity is a mean over directions, and the single index and the reflectance follow from the mean electronic permittivity. The principal indices are listed lowest first, and the birefringence is their spread.", "Tensors have x along a and y in the plane of a and b, and a Born tensor is that of the atom at its site's listed position, with a row for each direction of the field. An element's sites are numbered in the structure's order.", "The listed frequencies are harmonic, at Γ and transverse, with each degenerate set given once. Stability away from Γ wasn't calculated.", "The remaining notes are on the crystal's structure and ground state.", "r²SCAN puts Eu's filled 4f levels too high, which narrows the gap of a compound of divalent Eu or closes it, and its volume can be 5% too small. It also binds trivalent Eu too weakly, by about 0.6 eV for each Eu atom beyond its usual error, in our test against measurement.", "Beside the open 4f shell of trivalent Ce, Eu or Yb, the gap in r²SCAN usually opens at the 4f levels, and was 4 to 8 times too narrow in our tests on five oxides.", "r²SCAN can choose the wrong magnetic order, or give one to a crystal that really has none."], "caution": "Some of these results are doubtful; see the notes after them.", "structure": {"cell": {"a": 13.132, "b": 3.923, "c": 7.329, "beta": 104.64}, "sites": [["K", "4i", 0.1433, 0, 0.0639], ["Eu", "4i", 0.1509, 0, 0.577], ["Pd", "4i", 0.494, 0, 0.7229], ["O", "4i", 0.0057, 0, 0.3073], ["O", "4i", 0.3323, 0, 0.6321], ["O", "4i", 0.3477, 0, 0.2223]], "relaxed_in": "r²SCAN", "starting_structure": "a measured one from the Crystallography Open Database"}, "values": {"static_permittivity": 14.1, "electronic_permittivity": 5.79, "ionic_permittivity": 8.35, "refractive_index": 2.41, "principal_refractive_indices": [2.081, 2.384, 2.71], "birefringence": 0.629, "reflectance_below_the_gap": 0.17, "electronic_polarisability_Å3_per_formula_unit": 13.2, "static_permittivity_tensor": [[13.7, 0, -0.71], [0, 18.9, 0], [-0.71, 0, 9.84]], "electronic_permittivity_tensor": [[5.68, 0, 0.11], [0, 7.34, 0], [0.11, 0, 4.34]], "born_charges_e": [{"site": "K", "mean": 1.3, "tensor": [[1.22, 0, 0.1], [0, 1.09, 0], [0.03, 0, 1.6]]}, {"site": "Eu", "mean": 3.85, "tensor": [[4.74, 0, -0.24], [0, 4.06, 0], [0.1, 0, 2.75]]}, {"site": "Pd", "mean": 1.29, "tensor": [[1.88, 0, 0.59], [0, 2.43, 0], [0.54, 0, -0.43]]}, {"site": "O1", "mean": -2.13, "tensor": [[-1.53, 0, -0.12], [0, -3.84, 0], [-0.11, 0, -1.01]]}, {"site": "O2", "mean": -2.28, "tensor": [[-3.76, 0, -0.27], [0, -1.75, 0], [-0.35, 0, -1.33]]}, {"site": "O3", "mean": -2.04, "tensor": [[-2.55, 0, -0.07], [0, -1.99, 0], [-0.21, 0, -1.58]]}], "infrared_active_frequencies_cm-1": [93, 124, 126, 137, 170, 178, 257, 270, 300, 307, 328, 360, 490, 545, 696], "permittivity_that_each_adds": [0.01, 2.83, 0.01, 1.18, 0.34, 0.8, 0.47, 0.17, 0.3, 0.48, 0.34, 0.19, 0.76, 0.1, 0.38], "other_optical_frequencies_cm-1": [82, 93, 102, 104, 111, 132, 144, 177, 185, 216, 249, 281, 339, 349, 392, 506, 558, 689], "highest_polar_longitudinal_frequency_cm-1": 753}, "ground_state": {"method": "r²SCAN", "program": "dft", "energy_above_hull_meV_per_atom": 0, "magnetic_order": "ferromagnetic", "kind_of_order_is_decided_in_this_method": false}, "notes_on_the_results": {"notes": ["In r²SCAN the gap is under 0.3 eV, so the crystal was relaxed again in PBEsol+U, with a U of 8.8 eV on Eu. These results are for that crystal, and the structure that is given is the one from which it began. The new cell is 1.8% smaller, and its gap on the k-mesh is 0.62 eV.", "The k-mesh may be coarse for the vibrations. It wasn't refined further, since a small error in their forces would change the static permittivity by under 4%.", "The least direct gap is only 1.02 eV in PBEsol+U, whose gaps are usually too narrow, so the electronic permittivity and the figures that grow with it may be too large. In our tests r²SCAN's ε∞ was 7% above measurement in GaAs, but 29% in Cu₂O, whose band edge has d states.", "Of the 8.35 that the ions add to the mean permittivity, 2.83 comes from the vibration at 124 cm⁻¹ (kinetic energy 44% Pd, 31% Eu, 13% K and 12% O), 1.18 from that at 137 cm⁻¹ (50% Pd, 36% K and 13% Eu) and 0.80 from that at 178 cm⁻¹ (51% Pd, 30% Eu and 10% K). The polar vibrations' mean frequency, weighted by what each adds and taken over inverse squares, is 164 cm⁻¹.", "The lowest optical vibration's kinetic energy is 62% Eu, 18% K and 14% Pd, and the highest one's 86% O and 14% Pd.", "With so narrow a gap the electronic permittivity can be far off.", "The structure's symmetry forbids piezoelectricity.", "The remaining notes are on the crystal's structure and ground state.", "Its Eu has a moment of about 6 μB, which marks it as trivalent, or nearly so. The real trivalent ion has no moment in its ground state, since its orbital moment, which is left out here, cancels its spin. r²SCAN also puts its one empty majority-spin 4f level at or just above the Fermi level, which closes any real gap or makes it far too narrow.", "The magnetic order is undecided, since the lowest states are too close to rank with confidence."]}, "run_times": {"this_property": ["PBEsol+U single point, 5 runs (12 atoms, spin-polarised): from 9 s (36 k-points, light settings) to 42 s (225 k-points) on 4 vCPUs (AMD EPYC), summing to 96 s.", "PBEsol+U single point (12 atoms, 288 k-points, spin-polarised): 17 s on 16 vCPUs (AMD EPYC).", "PBEsol+U search for the lowest filling of the orbitals, 2 runs (12 atoms, 16 k-points, spin-polarised, light settings): 10 to 45 s each on 4 vCPUs (AMD EPYC).", "PBEsol+U relaxation (12 atoms, 120 k-points, spin-polarised, 6 steps): 20 s on 16 vCPUs (AMD EPYC).", "PBEsol+U single point with band energies, 2 runs (12 atoms, 225 k-points, spin-polarised): 14 s (bands at 32 k-points) and 31 s (bands at 228 k-points) on 16 vCPUs (AMD EPYC).", "PBEsol+U DFPT Γ-point phonons, permittivity and Born charges with their ground state (12 atoms, 128 k-points, spin-polarised): 39 min on 16 vCPUs (AMD EPYC).", "Together these used 11 vCPU-hours."]}}